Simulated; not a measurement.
{"formula": "Sr2AgZnF8", "space_group": "P-1", "property": "Bader charges", "method": {"name": "r²SCAN, with Bader's analysis of the density", "program": "our DFT code", "known_error": "In our tests on over 100 crystals, our DFT code's and VASP's mean charges of an element differed by 0.01 e in the median, and by about 0.3 e at most, in perchlorates, where our DFT code's match a calculation with all the electrons."}, "notes": ["Sites are numbered by element in the order of the structure's list, and are given only where an element's atoms differ by 0.05 e or more.", "A Bader charge is not an oxidation state: in a salt it's usually smaller, and in an alloy it also counts how the atoms share the space.", "Our own script averages the atoms' charges, and gives any maximum of the density on a bond between two like atoms of a non-metal or metalloid to those atoms.", "The remaining notes are on the crystal's structure and ground state.", "r²SCAN can choose the wrong magnetic order, or give one to a crystal that really has none."], "caution": "The crystal's structure or ground state is in some doubt; see the notes after the results.", "structure": {"cell": {"a": 4.097, "b": 5.474, "c": 8.124, "alpha": 82.49, "beta": 88.67, "gamma": 82.14}, "sites": [["Ag", "1a", 0, 0, 0], ["Sr", "2i", 0.4995, 0.4957, 0.2561], ["Zn", "1b", 0, 0, 0.5], ["F", "2i", 0.0534, 0.2351, 0.3015], ["F", "2i", 0.0553, 0.2362, 0.7769], ["F", "2i", 0.4086, 0.7732, 0.4719], ["F", "2i", 0.4328, 0.7561, 0.9762]], "relaxed_in": "r²SCAN", "starting_structure": "a calculated one from the Alexandria database"}, "values": {"mean_charges_e": {"Ag": 1.25, "Sr": 1.73, "Zn": 1.5, "F": -0.78}, "charges_of_unlike_sites_e": {"F1": -0.81, "F2": -0.75, "F3": -0.81, "F4": -0.75}, "mean_basin_volumes_Å3": {"Ag": 16.5, "Sr": 16.2, "Zn": 10.5, "F": 14.8}}, "ground_state": {"method": "r²SCAN", "program": "our DFT code", "energy_above_hull_meV_per_atom": 61, "magnetic_order": "ferromagnetic", "kind_of_order_is_decided_in_this_method": false}, "notes_on_the_results": {"notes": ["The remaining notes are on the crystal's structure and ground state.", "The magnetic order is undecided, since the lowest states are too close to rank with confidence.", "The gap depends on the order: in r²SCAN and on the same k-points, another state, with opposed spins and no net moment, has a gap that is 0.08 eV wider.", "Without a U, the gap in r²SCAN of a compound with moments on an open d shell can be several times too narrow."]}, "run_times": {"this_property": ["Our DFT code, r²SCAN single point with Bader charges (12 atoms, 216 k-points, spin-polarised): 29 s on 16 vCPUs (AMD EPYC)."]}}